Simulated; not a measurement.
{"formula": "Ba10N5ClF4", "space_group": "R-3m", "property": "refractive index and optical absorption", "method": {"name": "r²SCAN by independent particles, moved to HSE06's gap, without excitons, local fields, phonons or spin–orbit coupling", "program": "dft", "known_error": "In our tests on 54 crystals with direct gaps over 1.2 eV, it missed the refractive index measured below the gap by 3% on average, while Abbe numbers were about a quarter too high, and absorption near the edge was often only half the measured."}, "notes": ["The onsets share the error of HSE06's gap. In our tests on 150 semiconductors to which it gave 1 to 4 eV, HSE06 missed the measured gap by 0.3 eV on average, and was up to about 1 eV too narrow in ionic ones.", "Coordinates of k are in the reciprocal axes of the conventional cell.", "The remaining notes are on the crystal's structure and ground state.", "The gap in r²SCAN is typically 20 to 30% too narrow, by our tests."], "caution": "Some of these results are doubtful; see the notes after them.", "structure": {"cell": {"a": 4.016, "c": 102.478}, "sites": [["Ba", "6c", 0, 0, 0.0498], ["Ba", "6c", 0, 0, 0.1435], ["Ba", "6c", 0, 0, 0.2543], ["Ba", "6c", 0, 0, 0.348], ["Ba", "6c", 0, 0, 0.4476], ["N", "3a", 0, 0, 0], ["N", "6c", 0, 0, 0.2044], ["N", "6c", 0, 0, 0.3978], ["Cl", "3b", 0, 0, 0.5], ["F", "6c", 0, 0, 0.0967], ["F", "6c", 0, 0, 0.3011]], "relaxed_in": "r²SCAN", "starting_structure": "a guess, made by putting other elements into another crystal's structure, and relaxing or resizing it with learned potentials"}, "values": {"refractive_index_at_long_wavelengths": 2.17, "electronic_permittivity": 4.73, "refractive_index_at_589_nm": 2.41, "refractive_index_at_589_nm_by_polarisation": {"across c": 2.43, "along c": 2.36}, "birefringence_at_long_wavelengths": 0.009, "birefringence_at_589_nm": 0.064, "abbe_number": null, "onset_of_direct_absorption_at_1_per_μm_eV": 2.13, "onset_above_band_gap_eV": 0.24, "onset_of_direct_absorption_at_10_per_μm_eV": 3.0, "direct_absorption_at_589_nm_per_μm": 0.71, "efficiency_of_an_ideal_solar_cell_0.5_μm_thick_by_direct_absorption_percent": 19.1}, "ground_state": {"method": "r²SCAN", "program": "dft", "energy_above_hull_meV_per_atom": 1, "magnetic_order": "none"}, "notes_on_the_results": {"notes": ["Every transition is moved up by 0.70 eV, which makes the least direct gap 1.89 eV, as in HSE06. That is also its band gap.", "The transition across r²SCAN's least direct gap, at the zone-boundary point k = (0, 0.5, 1), is weak: its Kane energy 2|p|²/m is 0.02 eV, as a mean over polarisations (0.01 across c and 0.03 along c). No transition at that point up to 3.0 eV higher has a mean Kane energy of 1 eV.", "The polarisations' onsets lie close together: their spread, from where one reaches 1 per μm to where all do, is 0.02 eV.", "Up to 9 eV, the mean ε₂, smoothed by 0.1 eV, has peaks of 2.9 at 3.7 eV, 4.7 at 4.9 eV and 5.5 at 7.7 eV.", "Light of 589 nm lies above the direct gap, so the index there is the real part of a complex one, which we haven't tested and which can change fast with the wavelength. The mean index rises by 0.1204 from 656 to 486 nm, for an Abbe number of 11.7, which doesn't count, since the crystal absorbs at or near those wavelengths.", "Sunlight (AM1.5G) offers 17.2 mA/cm² above the band gap of 1.89 eV, of which a film 500 nm thick on a mirror, with no reflection at its front, absorbs 13.1. With only the radiative loss of a perfect absorber with that gap, a film's efficiency would be 19.1%."]}, "run_times": {"this_property": ["HSE06 single point with band energies (20 atoms, 49 k-points, bands at 2 k-points): 59 s on 16 vCPUs (Intel Xeon).", "r²SCAN single point with independent-particle optics (20 atoms, 49 k-points, 218 bands, k·p interpolation between the k-points): 1.9 min on 4 vCPUs (Intel Xeon).", "r²SCAN single point with independent-particle optics (20 atoms, 49 k-points, 1 k-point for the optics, 80 empty bands): 46 s on 4 vCPUs (Intel Xeon).", "Together these used 27 vCPU-minutes."]}}